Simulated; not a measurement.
{"material": "amorphous SiO₂/largely crystalline HfO₂ with an oxide layer of 75% Al and 25% Y", "family": "dipole layers between amorphous silica and largely crystalline hafnia", "design": {"dopant": "Al", "codopant": "Y", "share": 25}, "added_cations_1e14_per_cm2": {"Al": 5.44, "Y": 1.81}, "method": "Learned potentials made this structure. NEP89 quenched the two films, and PET-MAD relaxed them, and then, with every mass set to 25 u, melted the middle of the stack at 5000 K, held it at 3200 K for 4.5 ps, cooled it to 1400 K in 9 ps and then to 100 K, and relaxed it. r²SCAN at 500 eV (PAW, Γ point, dipole correction) then relaxed it for up to 12 steps, towards 0.12 eV/Å. Atoms tagged 0 stayed where the potentials put them, and those tagged 2 moved as one body. The undoped stacks' and crystalline oxides' values were calculated beforehand in the DFT code, with the same PAW files. A threshold shift is the vacuum step of a blank, which is the same stack with a layer of HfO₂, less this stack's.", "check_against_measurements": "This method missed its check: for six elements, differences between mean shifts were 0.32 V off, where 0.25 was allowed and predicting no change gives 0.44. That supports a large change's direction, and not its size. The other quantities are unchecked. Measured with Al alone, in other stacks: +40 mV for each 10¹⁴/cm² (Suarez-Segovia et al., IEEE Electron Device Letters), and +0.12 V for 0.56 nm of its oxide (Zheng et al., IEEE Transactions on Electron Devices, 2022). Measured with Y alone, in other stacks: −0.14 V for 0.1 nm of its oxide, and −0.22 V for 0.7 nm (Zheng et al., IEEE Transactions on Electron Devices, 2022).", "limits": "There is no silicon channel, gate metal or fixed charge, and the layer was put at the interface by hand. The potentials have no explicit long-range electrostatics. PET-MAD's energies favour large dipoles more than r²SCAN's do, so it probably exaggerates differences between layers. The slab's free faces can set its gap. The melt's height is fixed by an assumed volume for each oxide, which the added thickness mostly repeats.", "note": "This is one small glass. Its step scatters from glass to glass by 0.6 to 1.2 V, depending on the layer, so only the mean of many is a prediction. A state's shares are as the DFT code divides it among the atoms, and another division would give other shares.", "zero_of_the_shifts": "The blank only adds HfO₂ to HfO₂, which should shift nothing, yet its vacuum step lies 0.26 ± 0.05 V from that of the stack with no layer, for an unknown cause. So the zero of these shifts is unsure by about that much, and those from the blank were mostly more negative than the measured ones. This layer's mean shift is negative from the blank and positive from the stack with no layer, so the calculation doesn't show which way it moves a threshold.", "threshold_shift_of_all_cells_V": {"mean": -0.074, "standard_error": 0.081, "cells": 128, "mean_from_the_stack_with_no_layer": 0.19}, "r2SCAN": {"vacuum_step_hafnia_less_silica_eV": -1.008, "slab_gap_eV": 4.297, "highest_filled_state_shares": {"Si": 0.0, "O": 0.95, "Hf": 0.05, "Y": 0.0, "Al": 0.0}, "lowest_empty_state_shares": {"Si": 0.0, "O": 0.38, "Hf": 0.61, "Y": 0.0, "Al": 0.0}, "threshold_shift_V": -0.858, "largest_force_left_eV_per_angstrom": 0.522, "dopants": {"Al": {"effective_coordination_number": 4.12, "oxygen_bond_angstrom": 1.79, "share_of_its_oxygens_on_Si": 0.45, "share_of_its_oxygens_on_Hf": 0.59}, "Y": {"effective_coordination_number": 5.46, "oxygen_bond_angstrom": 2.251, "share_of_its_oxygens_on_Si": 0.45, "share_of_its_oxygens_on_Hf": 0.64}}, "Si_O_Si_bridges": 39, "oxygens_on_one_Si": 18, "O_O_bonds": 0}, "structure_from_the_learned_potentials": {"cell_angstrom": [10.5, 10.5, 29.0], "elements": "Si O O O O Si O Si O O O O O O O O Si O O O O Si Si O Si Si Si Si O O O O O O O O O Si O O O Si Si O O O Si O Si Si Si Si O O Si O O O O O O O Si Si O O Si Si O Si O O O O O O O Hf O O O O O O Hf Hf Hf Hf Hf Hf Hf O O Hf Hf Hf Hf Hf Hf Hf Hf Hf Hf O O O O O Hf O O O Hf O O Hf O O O O O O O O O O O O O Hf O O Hf O O O O O Hf O O O O O O O O Y Al O Al O O O O Al O Al O O Al Y O Al", "tags": "00000110011001011111111110001000100000011011111001110100100101001111111022111212111212111222212111111221221221112122111222122212221122221112211211111111111111111111", "positions_angstrom": [[9.438, 1.567, 7.558], [3.667, 6.087, 7.717], [10.252, 8.343, 5.938], [7.912, 2.169, 7.711], [0.241, 3.894, 8.839], [0.033, 6.872, 12.008], [8.729, 2.466, 16.256], [0.986, 3.529, 7.466], [6.335, 0.138, 7.472], [6.298, 3.732, 11.601], [6.13, 9.313, 11.085], [3.45, 8.221, 9.241], [4.907, 9.695, 5.581], [1.248, 2.005, 11.124], [9.073, 8.654, 8.437], [2.944, 0.799, 12.643], [8.674, 6.574, 14.637], [6.357, 2.427, 14.955], [10.445, 5.361, 11.292], [5.689, 0.173, 13.204], [1.466, 7.461, 12.514], [6.236, 7.658, 11.004], [7.797, 1.758, 15.137], [9.603, 6.92, 13.337], [9.76, 4.757, 9.868], [6.342, 1.71, 7.828], [2.511, 9.424, 8.651], [1.383, 8.343, 6.141], [7.517, 7.819, 14.811], [2.467, 2.821, 7.588], [5.47, 8.047, 7.521], [5.261, 2.635, 7.012], [7.954, 5.168, 14.404], [9.355, 0.16, 6.777], [1.267, 4.969, 6.792], [10.402, 2.577, 6.702], [9.43, 6.233, 9.178], [3.481, 10.419, 5.992], [10.253, 1.352, 8.952], [1.694, 10.264, 9.772], [5.37, 6.835, 9.87], [2.72, 5.62, 6.471], [4.735, 0.628, 18.476], [8.504, 3.693, 10.189], [6.143, 2.258, 9.36], [6.042, 7.023, 12.486], [1.632, 1.682, 12.674], [7.583, 8.795, 6.192], [6.082, 9.27, 6.657], [6.796, 10.465, 12.053], [2.695, 7.31, 13.533], [9.096, 7.682, 9.716], [2.229, 6.995, 5.707], [9.868, 0.345, 11.234], [9.071, 9.065, 6.848], [2.196, 9.582, 5.422], [8.698, 1.847, 13.742], [1.453, 8.596, 7.747], [3.56, 4.339, 5.804], [7.739, 7.493, 10.516], [3.37, 10.364, 7.633], [10.186, 7.994, 10.872], [4.518, 7.212, 8.53], [3.714, 2.834, 6.491], [8.192, 9.997, 12.849], [9.509, 6.636, 16.061], [9.38, 0.631, 12.765], [7.095, 2.813, 10.583], [5.368, 6.074, 14.986], [0.547, 0.836, 10.229], [7.359, 1.334, 11.338], [3.457, 1.497, 5.561], [0.332, 9.678, 21.551], [3.836, 1.904, 21.759], [0.244, 6.657, 18.375], [7.314, 3.682, 18.026], [5.57, 3.37, 20.002], [7.335, 0.432, 23.14], [5.356, 8.77, 15.499], [7.331, 9.678, 21.553], [1.108, 0.28, 19.163], [7.007, 6.258, 17.74], [1.872, 3.244, 19.862], [5.583, 6.839, 23.571], [7.017, 4.836, 19.502], [3.834, 0.431, 23.139], [5.337, 5.683, 16.907], [7.345, 9.856, 19.457], [1.632, 6.446, 16.895], [2.083, 8.27, 22.036], [9.084, 3.023, 22.055], [9.082, 4.397, 23.525], [2.084, 1.582, 23.575], [3.415, 9.046, 16.27], [5.584, 8.269, 22.035], [0.586, 8.949, 19.115], [1.516, 1.895, 18.201], [4.316, 2.243, 15.954], [8.776, 7.25, 17.932], [3.796, 3.957, 19.302], [4.049, 7.693, 19.254], [7.332, 5.689, 23.15], [3.833, 5.689, 23.15], [5.768, 8.349, 19.922], [9.082, 6.838, 23.571], [5.582, 9.643, 23.503], [3.585, 1.781, 18.676], [2.081, 4.397, 23.524], [5.584, 3.021, 22.056], [8.841, 5.796, 19.479], [3.553, 0.248, 15.197], [4.054, 9.618, 18.202], [0.333, 5.688, 23.149], [3.908, 7.092, 17.225], [3.831, 4.429, 21.57], [0.334, 0.432, 23.139], [5.807, 0.565, 19.641], [7.976, 0.152, 15.697], [2.207, 8.04, 19.962], [0.332, 4.43, 21.569], [5.583, 4.397, 23.524], [7.334, 4.431, 21.57], [8.516, 0.858, 18.476], [0.334, 1.907, 21.76], [9.086, 9.642, 23.504], [2.082, 6.838, 23.569], [2.359, 2.451, 16.416], [3.833, 7.152, 21.754], [0.332, 7.152, 21.752], [9.084, 8.268, 22.036], [9.054, 8.538, 19.804], [9.134, 3.286, 19.912], [2.085, 3.021, 22.056], [9.084, 1.581, 23.577], [7.333, 7.152, 21.753], [7.335, 1.907, 21.761], [0.004, 3.414, 17.865], [4.944, 5.758, 19.204], [0.167, 4.746, 19.466], [5.586, 1.581, 23.578], [2.084, 9.644, 23.504], [2.275, 5.284, 18.449], [1.823, 8.504, 17.411], [3.828, 9.677, 21.551], [1.566, 4.931, 15.504], [7.286, 8.874, 17.651], [4.139, 3.538, 14.433], [6.099, 4.37, 13.578], [9.336, 0.172, 17.027], [2.317, 7.618, 15.118], [4.027, 10.302, 13.509], [3.9, 8.457, 13.376], [0.393, 0.843, 13.453], [9.817, 9.052, 17.44], [4.542, 3.896, 17.269], [8.716, 2.677, 18.199], [3.212, 5.808, 13.319], [5.699, 7.592, 14.122], [5.44, 0.957, 17.06], [0.31, 1.028, 16.692], [7.002, 9.164, 15.941], [0.322, 2.88, 15.468], [1.61, 3.086, 13.526], [2.646, 4.406, 14.166]]}, "structure_after_r2SCAN": {"cell_angstrom": [10.5, 10.5, 29.0], "elements": "Si O O O O Si O Si O O O O O O O O Si O O O O Si Si O Si Si Si Si O O O O O O O O O Si O O O Si Si O O O Si O Si Si Si Si O O Si O O O O O O O Si Si O O Si Si O Si O O O O O O O Hf O O O O O O Hf Hf Hf Hf Hf Hf Hf O O Hf Hf Hf Hf Hf Hf Hf Hf Hf Hf O O O O O Hf O O O Hf O O Hf O O O O O O O O O O O O O Hf O O Hf O O O O O Hf O O O O O O O O Y Al O Al O O O O Al O Al O O Al Y O Al", "tags": "00000110011001011111111110001000100000011011111001110100100101001111111022111212111212111222212111111221221221112122111222122212221122221112211211111111111111111111", "positions_angstrom": [[9.438, 1.567, 7.558], [3.667, 6.087, 7.717], [10.252, 8.343, 5.938], [7.912, 2.169, 7.711], [0.241, 3.894, 8.839], [0.222, 6.717, 11.91], [9.171, 2.125, 16.171], [0.986, 3.529, 7.466], [6.335, 0.138, 7.472], [6.342, 3.688, 11.57], [6.102, 9.341, 11.001], [3.45, 8.221, 9.241], [4.907, 9.695, 5.581], [1.266, 1.935, 11.081], [9.073, 8.654, 8.437], [3.005, 0.565, 12.498], [9.11, 6.319, 14.588], [6.707, 2.1, 15.132], [10.422, 5.232, 11.249], [5.72, 0.188, 13.148], [1.768, 7.006, 12.244], [6.291, 7.692, 10.972], [8.154, 1.424, 15.157], [9.972, 6.89, 13.338], [9.73, 4.734, 9.828], [6.342, 1.71, 7.828], [2.511, 9.424, 8.651], [1.383, 8.343, 6.141], [7.963, 7.529, 14.938], [2.467, 2.821, 7.588], [5.47, 8.047, 7.521], [5.261, 2.635, 7.012], [8.362, 4.977, 14.145], [9.355, 0.16, 6.777], [1.267, 4.969, 6.792], [10.402, 2.577, 6.702], [9.43, 6.233, 9.178], [3.481, 10.419, 5.992], [10.253, 1.352, 8.952], [1.703, 10.235, 9.767], [5.416, 6.852, 9.853], [2.72, 5.62, 6.471], [5.215, -0.045, 18.127], [8.484, 3.661, 10.106], [6.11, 2.224, 9.353], [6.175, 7.104, 12.461], [1.746, 1.5, 12.567], [7.583, 8.795, 6.192], [6.082, 9.27, 6.657], [6.815, 10.435, 11.998], [2.92, 6.977, 13.367], [9.176, 7.692, 9.725], [2.229, 6.995, 5.707], [9.894, 0.215, 11.158], [9.071, 9.065, 6.848], [2.196, 9.582, 5.422], [8.759, 1.688, 13.632], [1.453, 8.596, 7.747], [3.56, 4.339, 5.804], [7.814, 7.603, 10.523], [3.37, 10.364, 7.633], [10.328, 7.904, 10.851], [4.518, 7.212, 8.53], [3.714, 2.834, 6.491], [8.207, 9.884, 12.752], [9.986, 6.137, 15.974], [9.443, 0.473, 12.69], [7.108, 2.774, 10.529], [5.863, 5.552, 14.874], [0.554, 0.788, 10.188], [7.402, 1.299, 11.281], [3.457, 1.497, 5.561], [0.778, 9.103, 21.378], [4.282, 1.329, 21.586], [0.632, 6.231, 18.305], [7.74, 3.155, 17.946], [5.979, 2.838, 19.831], [7.781, -0.143, 22.967], [5.654, 8.278, 15.298], [7.777, 9.103, 21.38], [1.596, -0.246, 18.971], [7.378, 5.771, 17.599], [2.393, 2.609, 19.687], [6.029, 6.264, 23.398], [7.406, 4.348, 19.357], [4.28, -0.145, 22.965], [5.686, 5.211, 16.797], [7.799, 9.385, 19.332], [1.975, 6.001, 16.795], [2.529, 7.694, 21.862], [9.53, 2.447, 21.882], [9.528, 3.821, 23.351], [2.531, 1.007, 23.402], [3.671, 8.524, 15.943], [6.03, 7.694, 21.862], [1.0, 8.437, 18.971], [1.945, 1.375, 18.0], [4.671, 1.74, 15.878], [9.15, 6.774, 17.794], [4.222, 3.449, 19.139], [4.454, 7.216, 19.067], [7.779, 5.113, 22.977], [4.279, 5.114, 22.976], [6.188, 7.818, 19.76], [9.529, 6.262, 23.397], [6.028, 9.068, 23.329], [4.119, 1.184, 18.118], [2.527, 3.821, 23.351], [6.031, 2.446, 21.883], [9.254, 5.242, 19.291], [3.771, -0.124, 15.128], [4.455, 9.008, 17.945], [0.779, 5.113, 22.975], [4.205, 6.554, 17.026], [4.278, 3.854, 21.397], [0.78, -0.143, 22.965], [6.205, 0.032, 19.362], [8.386, -0.194, 15.578], [2.632, 7.528, 19.795], [0.778, 3.855, 21.396], [6.029, 3.822, 23.351], [7.78, 3.855, 21.396], [8.97, 0.375, 18.322], [0.78, 1.332, 21.587], [9.532, 9.066, 23.33], [2.528, 6.263, 23.396], [2.703, 2.093, 16.242], [4.28, 6.577, 21.58], [0.778, 6.576, 21.579], [9.53, 7.692, 21.862], [9.459, 8.002, 19.654], [9.638, 2.727, 19.782], [2.531, 2.446, 21.882], [9.53, 1.006, 23.404], [7.779, 6.576, 21.579], [7.782, 1.331, 21.588], [0.454, 2.943, 17.745], [5.322, 5.254, 19.033], [0.617, 4.263, 19.328], [6.032, 1.006, 23.404], [2.531, 9.068, 23.331], [2.612, 4.777, 18.394], [2.188, 8.044, 17.249], [4.275, 9.102, 21.377], [1.98, 4.523, 15.424], [7.636, 8.441, 17.562], [4.479, 3.081, 14.382], [6.555, 3.805, 13.634], [9.773, -0.323, 16.866], [2.471, 7.146, 14.966], [4.097, 10.079, 13.363], [3.79, 8.354, 13.305], [0.47, 0.709, 13.363], [10.194, 8.566, 17.306], [4.964, 3.413, 17.146], [9.179, 2.193, 18.1], [3.581, 5.512, 13.256], [6.38, 7.08, 14.173], [5.984, 0.09, 16.679], [0.708, 0.58, 16.523], [7.113, 9.046, 15.991], [0.728, 2.565, 15.394], [1.894, 2.863, 13.431], [3.056, 4.07, 14.069]]}, "run_times": ["melt and quench of 2 cells with the learned potential PET-MAD, 64 runs (164 atoms): 2,008 to 5,995 s each on 4 vCPUs (AMD EPYC, Intel Xeon).", "r²SCAN relaxation, 128 runs (164 atoms): 88 to 833 s each on 16 vCPUs (AMD EPYC, Intel Xeon).", "HSE06 single point, 4 runs (164 atoms): 411 to 614 s each on 16 vCPUs (AMD EPYC)."]}